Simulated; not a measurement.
{"series": "B on C's site in different crystals, at a charge of −1, as a scatterer of heat", "what_changes": "the host, in order of its own conductivity", "about": "These values are gathered from the members' own records, and the series may have further members that aren't given here. A pair of members is compared in the methods that have both. The methods disagree on it if two put it in opposite orders, each by more than any stated margin, and it's otherwise too close to tell if one is within that margin. Signs are counted likewise. A percentage is null where the mean size is within the margin. Agreement between methods doesn't show that they're right.", "quantities": [{"quantity": "the thermal resistivity that 1e20 defects per cm³ add at 300 K, in m K/kW", "methods_and_checks": ["Each value is from VASP's force constants in that method, our T-matrix for one defect, and phono3py's Boltzmann equation, with our own sum over the three lowest branches. HSE06 and PBEsol take part of their force constants from r²SCAN, so the three aren't independent. Scattering by free carriers is left out, and for dopants that give them the measured added resistivity is typically four times r²SCAN's. For other impurities r²SCAN's is typically off by a factor of 1.6, either way. Both missed our pass mark of 1.5. Defects nearly always lower the conductivity, so the tally of signs says little here."], "members": [{"member": "4H-SiC", "note": "It's at 2a (0, 0, 0.1874).", "r²SCAN": 0.195, "HSE06": 0.204, "PBEsol": 0.237}, {"member": "3C-SiC", "r²SCAN": 0.23, "HSE06": 0.246, "PBEsol": 0.295}, {"member": "diamond", "r²SCAN": 0.0623, "HSE06": 0.0581, "PBEsol": 0.0646}], "agreement": {"all methods": {"on_each_member's_sign": {"agree": 3, "disagree": 0}, "on_each_pair's_order": {"agree": 3, "disagree": 0}}, "HSE06 against r²SCAN": {"on_each_member's_sign": {"agree": 3, "disagree": 0}, "on_each_pair's_order": {"agree": 3, "disagree": 0}, "mean_difference": 0.00693, "mean_absolute_difference_as_percent_of_the_mean_size": 6.0, "mean_absolute_difference_in_changes_between_members_as_percent_of_their_mean_size": 12.0}, "PBEsol against r²SCAN": {"on_each_member's_sign": {"agree": 3, "disagree": 0}, "on_each_pair's_order": {"agree": 3, "disagree": 0}, "mean_difference": 0.0364, "mean_absolute_difference_as_percent_of_the_mean_size": 22.4, "mean_absolute_difference_in_changes_between_members_as_percent_of_their_mean_size": 37.4}}}, {"quantity": "the fall in the conductivity, as a mean over directions, at 300 K with 1e20 defects per cm³, in per cent", "methods_and_checks": ["Each value is from VASP's force constants in that method, our T-matrix for one defect, and phono3py's Boltzmann equation, with our own sum over the three lowest branches. HSE06 and PBEsol take part of their force constants from r²SCAN, so the three aren't independent. Scattering by free carriers is left out, and for dopants that give them the measured added resistivity is typically four times r²SCAN's. For other impurities r²SCAN's is typically off by a factor of 1.6, either way. Both missed our pass mark of 1.5. Defects nearly always lower the conductivity, so the tally of signs says little here."], "members": [{"member": "4H-SiC", "note": "It's at 2a (0, 0, 0.1874).", "r²SCAN": 7.4, "HSE06": 8.5, "PBEsol": 8.9}, {"member": "3C-SiC", "r²SCAN": 9.9, "HSE06": 11.3, "PBEsol": 12.0}, {"member": "diamond", "r²SCAN": 12.3, "HSE06": 12.7, "PBEsol": 12.6}], "agreement": {"margin": 1.0, "all methods": {"on_each_member's_sign": {"agree": 3, "disagree": 0}, "on_each_pair's_order": {"agree": 2, "disagree": 0, "too_close_to_tell": 1}}, "HSE06 against r²SCAN": {"on_each_member's_sign": {"agree": 3, "disagree": 0}, "on_each_pair's_order": {"agree": 3, "disagree": 0}, "mean_difference": 0.967, "mean_absolute_difference_as_percent_of_the_mean_size": 9.8, "mean_absolute_difference_in_changes_between_members_as_percent_of_their_mean_size": 20.4}, "PBEsol against r²SCAN": {"on_each_member's_sign": {"agree": 3, "disagree": 0}, "on_each_pair's_order": {"agree": 2, "disagree": 0, "too_close_to_tell": 1}, "mean_difference": 1.3, "mean_absolute_difference_as_percent_of_the_mean_size": 13.2, "mean_absolute_difference_in_changes_between_members_as_percent_of_their_mean_size": 36.7}}}, {"quantity": "the guest's mean stiffness against being moved alone, as a change in per cent from that of the atom that it replaces", "methods_and_checks": ["Each value is from VASP's force constants in that method, our T-matrix for one defect, and phono3py's Boltzmann equation, with our own sum over the three lowest branches. HSE06 and PBEsol take part of their force constants from r²SCAN, so the three aren't independent. Scattering by free carriers is left out, and for dopants that give them the measured added resistivity is typically four times r²SCAN's. For other impurities r²SCAN's is typically off by a factor of 1.6, either way. Both missed our pass mark of 1.5."], "members": [{"member": "4H-SiC", "note": "It's at 2a (0, 0, 0.1874).", "r²SCAN": 7.0, "HSE06": 6.0, "PBEsol": 7.0}, {"member": "3C-SiC", "r²SCAN": 6.0, "HSE06": 5.0, "PBEsol": 5.0}, {"member": "diamond", "r²SCAN": -9.0, "HSE06": -11.0, "PBEsol": -9.0}], "agreement": {"margin": 2.0, "all methods": {"on_each_member's_sign": {"agree": 3, "disagree": 0}, "on_each_pair's_order": {"agree": 2, "disagree": 0, "too_close_to_tell": 1}}, "HSE06 against r²SCAN": {"on_each_member's_sign": {"agree": 3, "disagree": 0}, "on_each_pair's_order": {"agree": 2, "disagree": 0, "too_close_to_tell": 1}, "mean_difference": -1.33, "mean_absolute_difference_as_percent_of_the_mean_size": 18.2, "mean_absolute_difference_in_changes_between_members_as_percent_of_their_mean_size": 6.2}, "PBEsol against r²SCAN": {"on_each_member's_sign": {"agree": 3, "disagree": 0}, "on_each_pair's_order": {"agree": 2, "disagree": 0, "too_close_to_tell": 1}, "mean_difference": -0.333, "mean_absolute_difference_as_percent_of_the_mean_size": 4.5, "mean_absolute_difference_in_changes_between_members_as_percent_of_their_mean_size": 6.2}}}]}